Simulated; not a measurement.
{"formula": "C14H10CdN12S2", "space_group": "C2/c", "property": "band gap", "method": {"name": "HSE06, without phonons or spin–orbit coupling, but for the values that name the coupling", "program": "dft", "known_error": "In our tests on 150 semiconductors to which it gave 1 to 4 eV, HSE06 missed the measured gap by 0.3 eV on average, and was up to about 1 eV too narrow in ionic ones."}, "notes": ["HSE06's band edges were sought on its k-mesh, at points where the ground state's bands lie at or near their edges, and where its own levels pointed to a narrower gap. So a place that symmetry doesn't fix is usually taken from those bands, and is only rough.", "Coordinates of k are in the reciprocal axes of the conventional cell."], "structure": {"cell": {"a": 25.83, "b": 7.156, "c": 10.988, "beta": 114.89}, "sites": [["Cd", "4e", 0, 0.0955, 0.25], ["C", "8f", 0.0638, 0.1327, 0.584], ["C", "8f", 0.0647, 0.3585, 0.0954], ["C", "8f", 0.1102, 0.3549, 0.3068], ["C", "8f", 0.1931, 0.1016, 0.0608], ["C", "8f", 0.1991, 0.5032, 0.817], ["C", "8f", 0.221, 0.018, 0.9909], ["C", "8f", 0.2256, 0.4149, 0.7455], ["N", "8f", 0.0585, 0.1012, 0.4744], ["N", "8f", 0.0605, 0.3066, 0.2103], ["N", "8f", 0.1139, 0.4355, 0.1157], ["N", "8f", 0.1426, 0.4316, 0.2514], ["N", "8f", 0.2199, 0.1357, 0.1923], ["N", "8f", 0.2247, 0.4643, 0.4473], ["H", "8f", 0.0312, 0.3375, -0.0039], ["H", "8f", 0.1233, 0.3385, 0.4132], ["H", "8f", 0.1486, 0.1414, 0.0106], ["H", "8f", 0.1993, 0.0083, 0.3837], ["H", "8f", 0.2036, 0.3906, 0.6385], ["S", "8f", 0.0711, 0.1776, 0.7356]], "relaxed_in": "r²SCAN+rVV10", "starting_structure": "a measured one from the Crystallography Open Database"}, "values": {"band_gap_eV": 3.71, "gap_type": "indirect", "valence_top_at": "zone-boundary point k = (0, 0, 0.5)", "conduction_bottom_at": "zone-boundary point k = (1, 0, 0)", "least_direct_gap_eV": 3.74, "least_direct_gap_at": "near k = (0.34, 0, 0.34)", "band_gap_with_spin_orbit_eV": 3.7}, "ground_state": {"method": "r²SCAN+rVV10", "program": "dft", "energy_above_hull_meV_per_atom": 268, "band_gap_eV": 2.82, "magnetic_order": "none"}, "notes_on_the_results": {"notes": ["The gap with spin–orbit coupling is HSE06's, less the 0.01 eV that the coupling takes from the gap in r²SCAN on this structure."]}, "run_times": {"this_property": ["HSE06 single point with band energies (78 atoms, 9 k-points, bands at 6 k-points): 59 s on 32 vCPUs (Intel Xeon).", "r²SCAN single point, 2 runs (78 atoms): 8 s (15 k-points) and 19 s (48 k-points) on 16 vCPUs (AMD EPYC).", "r²SCAN single point with band energies, 3 runs (78 atoms, 15 k-points): from 10 s (bands at 10 k-points) to 26 s (bands at 47 k-points) on 16 vCPUs (AMD EPYC), summing to 59 s.", "r²SCAN+SOC single point with band energies (78 atoms, 15 k-points, with a search for the band edges over many further k-points): 46 s on 16 vCPUs (AMD EPYC).", "Together these used 67 vCPU-minutes.", "Of these, the runs added for a study of the band edges with spin–orbit coupling (methods run: r²SCAN, r²SCAN+SOC) used 35 vCPU-minutes.", "A calculation may also rest on runs that weren't added for it."]}}